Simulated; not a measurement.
{"formula": "Li3N", "space_group": "P6_3/mmc", "property": "Bader charges", "method": {"name": "r²SCAN, with Bader's analysis of the density", "program": "our DFT code", "known_error": "In our tests on over 100 crystals, our DFT code's and VASP's mean charges of an element differed by 0.01 e in the median, and by about 0.3 e at most, in perchlorates, where our DFT code's match a calculation with all the electrons."}, "notes": ["A Bader charge is not an oxidation state: in a salt it's usually smaller, and in an alloy it also counts how the atoms share the space.", "Our own script averages the atoms' charges, and gives any maximum of the density on a bond between two like atoms of a non-metal or metalloid to those atoms.", "The remaining notes are on the crystal's structure and ground state.", "A real form can lie above another if it is made at high pressure or temperature. DFT can also misrank two forms, as r²SCAN puts rutile above anatase, and hcp Co above bcc.", "The gap in r²SCAN is typically 20 to 30% too narrow, by our tests."], "caution": "The crystal's structure or ground state is in some doubt; see the notes after the results.", "values": {"mean_charges_e": {"Li": 0.84, "N": -2.51}, "mean_basin_volumes_Å3": {"Li": 3.1, "N": 24.3}}, "structure": {"cell": {"a": 3.523, "c": 6.267}, "sites": [["Li", "2b", 0, 0, 0.25], ["Li", "4f", "1/3", "2/3", 0.5773], ["N", "2c", "1/3", "2/3", 0.25]], "relaxed_in": "r²SCAN", "starting_structure": "a calculated one from the Materials Project"}, "ground_state": {"method": "r²SCAN", "program": "our DFT code", "energy_above_hull_meV_per_atom": 8, "magnetic_order": "none"}, "notes_on_the_results": {"notes": ["The remaining notes are on the crystal's structure and ground state.", "The crystal lies 8 meV per atom above another structure of this formula, a measured one (COD 4311893) in space group P6/mmm."]}, "run_times": {"this_property": ["Our DFT code, r²SCAN single point with Bader charges (8 atoms, 726 k-points): 4 s on 4 vCPUs (AMD EPYC)."]}}